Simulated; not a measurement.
{"formula": "La2ScIr4Ga3", "space_group": "P-4m2", "property": "Mössbauer parameters", "of": {"nucleus": "193Ir"}, "method": {"name": "r²SCAN", "program": "dft", "known_error": "These runs use's own PAW data, which differ from the ground state's."}, "notes": ["Spin–orbit coupling is left out, which can move the gradients at and beside Ir. In our tests it moved some heavy elements' by next to nothing, and Bi's in Bi₂Se₃ by over half.", "Where the asymmetry is near 1, the signs and Vzz's axis say little."], "structure": {"cell": {"a": 4.249, "c": 10.818}, "sites": [["La", "2g", 0, 0.5, 0.2698], ["Sc", "1a", 0, 0, 0], ["Ir", "1c", 0.5, 0.5, 0.5], ["Ir", "1d", 0, 0, 0.5], ["Ir", "2g", 0, 0.5, 0.8545], ["Ga", "1b", 0.5, 0.5, 0], ["Ga", "2g", 0, 0.5, 0.619]], "relaxed_in": "r²SCAN", "starting_structure": "a calculated one from the Alexandria database"}, "values": {"sites": {"Ir1": {"isomer_shift_mm_per_s": -0.01, "quadrupole_splitting_mm_per_s": 4.61, "Vzz_1e21_V_per_m2": 29.9, "asymmetry": 0, "Vzz_axis": "along c"}, "Ir2": {"isomer_shift_mm_per_s": 0.04, "quadrupole_splitting_mm_per_s": 4.25, "Vzz_1e21_V_per_m2": 27.6, "asymmetry": 0, "Vzz_axis": "along c"}, "Ir3": {"isomer_shift_mm_per_s": 1.63, "quadrupole_splitting_mm_per_s": -5.1, "Vzz_1e21_V_per_m2": -30.0, "asymmetry": 0.81, "Vzz_axis": "along c (towards a neighbouring Ga)"}}, "mean_isomer_shift_mm_per_s": 0.82}, "ground_state": {"method": "r²SCAN", "program": "dft", "energy_above_hull_meV_per_atom": 27, "magnetic_order": "none"}, "notes_on_the_results": {"notes": ["The parameters are for atoms at rest. Velocities are for the γ ray of 73 keV. The splitting has the sign of eQVzz, for the ground level's tabulated quadrupole moment Q of +751 mb (Stone, IAEA, INDC(NDS)-0833, 2021). A site's number counts its element's sites in the structure's order.", "By Löwdin's projections in the DFT code, Ir1's d orbitals hold 8.09 electrons, and dxy + dx²−y² − (dxz + dyz)/2 − dz² is −0.15, with z along the axis of Vzz; Ir2's d orbitals hold 8.07 electrons, and dxy + dx²−y² − (dxz + dyz)/2 − dz² is −0.15, with z along the axis of Vzz; Ir3's d orbitals hold 8.20 electrons, and dxy + dx²−y² − (dxz + dyz)/2 − dz² is +0.09, with z along the axis of Vzz. These counts move charge from anions to cations, so they compare only between sites with like neighbours, and to about 0.03 electron. A positive imbalance makes Vzz more positive, but uneven p orbitals, which aren't counted, often outweigh it.", "The isomer shift is against Ir metal, from the density at the nucleus by a straight line that is fitted to the measured shifts of 7 sites. So few sites make the known error itself unsure, and five of them are complex ions, which we calculated in salts of our own choice."]}, "run_times": {"this_property": ["r²SCAN single point with electric field gradients (10 atoms, 1,960 k-points): 69 s on 4 vCPUs (AMD EPYC).", "r²SCAN single point with electric field gradients on a coarser k-mesh as a check (10 atoms, 968 k-points): 1.7 min on 4 vCPUs (Intel Xeon).", "r²SCAN single point (10 atoms, 432 k-points): 46 s on 4 vCPUs (AMD EPYC).", "Together these used 14 vCPU-minutes."]}}